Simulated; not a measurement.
{"formula": "Pa2I8Cl", "space_group": "C2/m", "property": "orbital make-up of the electronic states", "method": {"name": "r²SCAN+rVV10, with Löwdin's projections of the states", "program": "our DFT code", "known_error": "In our tests on 61 crystals, our DFT code and VASP agreed within 0.05 eV on a centre and 1 point on a share nine times in ten, but another choice of orbitals often changes a share by 10 to 60% of itself, and typically moves a centre by 0.1 eV, or by 0.3 for an early metal's d and 0.7 for a metal's p."}, "notes": ["Our DFT code projects the states on free atoms' orbitals, made orthogonal by Löwdin's method, and our own script averages over energy, so counts and shares are approximate.", "A shell's centre is the mean energy of the middle 80% of its filled states, over all its element's atoms, and its marks are the means around their 10% and 90% points. Its count includes its share of the bonds, so a formally empty shell has one too.", "Energies are from the valence-band top, and states are counted down to −12 eV, or −17 for Pa 6d, I 5p and Cl 3p. A shell may have gaps between its marks, so its centre is a mean and needn't be a level. Weight in a distant band can pull a mark far out, and the centre too.", "In reality the 5f states of Pa are much changed by spin–orbit coupling and by correlation, which are left out, so their figures are only a rough guide.", "The shares of the highest filled and the lowest empty state are means over any states that are degenerate with them. Those within 0.3 eV can differ, since a flatter band nearby can outweigh that state.", "The rest of the states lies in shells that aren't named, such as most elements' outer s, or in no orbital, as between the atoms. Most metals' empty p shells aren't projected on, so their neighbours' counts and shares take in part of that weight.", "The d shell of Pa is wide enough to take in part of the neighbours' states, so its weight in the filled states can be too high.", "These states are calculated without spin–orbit coupling, which would split I 5p.", "The remaining notes are on the crystal's structure and ground state.", "Few compounds of Pa have been made, so a missing competing phase is likelier than usual.", "A partly filled 5f shell has several states in r²SCAN, and a calculation can end in one that is up to 0.1 eV per atom above the lowest, with another gap and another ranking of the magnetic orders.", "r²SCAN puts the filled 5f levels of protactinium too high and the empty ones too low, so the real gap may be much wider than r²SCAN's, as it was by 1.5 to 2 eV in our tests of three dioxides.", "r²SCAN+rVV10 can choose the wrong magnetic order, or give one to a crystal that really has none."], "caution": "The crystal's structure or ground state is in some doubt; see the notes after the results.", "values": {"filled_shells": {"Pa 6d": {"electrons_per_atom": 2.6, "centre_eV": null, "lower_mark_eV": null, "upper_mark_eV": -1.9}, "Pa 5f": {"electrons_per_atom": 1.7, "centre_eV": -1.5, "lower_mark_eV": -3.1, "upper_mark_eV": 0.0}, "I 5p": {"electrons_per_atom": 5.1, "centre_eV": -2.31, "lower_mark_eV": -3.6, "upper_mark_eV": -1.4}, "Cl 3p": {"electrons_per_atom": 5.2, "centre_eV": -4.79, "lower_mark_eV": -5.8, "upper_mark_eV": -3.4}}, "shares_within_0.3_eV_of_the_valence_band_top_percent": {"Pa 5f": 89, "Pa 6d": 7, "I 5p": 2, "the rest": 2}, "shares_within_0.3_eV_of_the_conduction_band_bottom_percent": {"Pa 5f": 86, "I 5p": 12, "Pa 6d": 1, "Cl 3p": 1, "the rest": 1}, "shares_of_the_highest_filled_state_percent": {"Pa 5f": 87, "Pa 6d": 8, "I 5p": 3, "Cl 3p": 1, "the rest": 2}, "shares_of_the_lowest_empty_state_percent": {"Pa 5f": 88, "I 5p": 9, "Pa 6d": 1, "the rest": 2}, "other_spins_edge_below_the_valence_band_top_eV": 0.99, "other_spins_edge_above_the_conduction_band_bottom_eV": 0.58, "top_and_bottom_have_opposite_spins": false}, "structure": {"cell": {"a": 9.587, "b": 13.037, "c": 8.725, "beta": 93.4}, "sites": [["Pa", "4i", 0.1154, 0, 0.2887], ["I", "4i", 0.196, 0, 0.63], ["I", "4i", 0.401, 0, 0.2021], ["I", "8j", 0.1028, 0.2224, 0.2815], ["Cl", "2a", 0, 0, 0]], "relaxed_in": "r²SCAN+rVV10", "starting_structure": "a calculated one from the Open Quantum Materials Database"}, "ground_state": {"method": "r²SCAN+rVV10", "program": "our DFT code", "energy_above_hull_meV_per_atom": 72, "magnetic_order": "ferromagnetic", "kind_of_order_is_decided_in_this_method": false}, "notes_on_the_results": {"notes": ["Part of Pa 6d lies far down, among the s bands, which pull its lower mark down to −12.7 eV, and can pull its centre too, which comes out at −4.34 eV, so neither is given as a value.", "The remaining notes are on the crystal's structure and ground state.", "The ground state's moments on protactinium are the spins alone, without the orbital moments that spin–orbit coupling brings. The real moments on protactinium, and their order, may be quite different, or they may vanish.", "The magnetic order is undecided, since the lowest states are too close to rank with confidence."]}, "run_times": {"this_property": ["Our DFT code, r²SCAN+rVV10 single point with density of states (11 atoms, 4×4×4 k-mesh, 7×7×7 k-mesh for the density of states, spin-polarised): 2.7 min on 16 vCPUs (Intel Xeon)."]}}